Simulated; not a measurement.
{"formula": "Cu4ScS4", "space_group": "I-42m", "property": "orbital make-up of the electronic states", "method": {"name": "r²SCAN, with Löwdin's projections of the states", "program": "our DFT code", "known_error": "In our tests on 61 crystals, our DFT code and VASP agreed within 0.05 eV on a centre and 1 point on a share nine times in ten, but another choice of orbitals often changes a share by 10 to 60% of itself, and typically moves a centre by 0.1 eV, or by 0.3 for an early metal's d and 0.7 for a metal's p."}, "notes": ["Our DFT code projects the states on free atoms' orbitals, made orthogonal by Löwdin's method, and our own script averages over energy, so counts and shares are approximate.", "A shell's centre is the mean energy of the middle 80% of its filled states, over all its element's atoms, and its marks are the means around their 10% and 90% points. Its count includes its share of the bonds, so a formally empty shell has one too.", "Energies are from the Fermi level, and states are counted down to −12 eV, or −17 for Sc 3d and S 3p. A shell may have gaps between its marks, so its centre is a mean and needn't be a level. Weight in a distant band can pull a mark far out, and the centre too.", "Densities of states are of both spins, and are converged to about 5%, except beside narrow peaks and in dips. Those at the Fermi level are averaged over about 0.1 eV, so beside a steep edge they take in its tail.", "The rest of the states lies in shells that aren't named, such as most elements' outer s, or in no orbital, as between the atoms. Most metals' empty p shells aren't projected on, so their neighbours' counts and shares take in part of that weight.", "The d shell of Sc is wide enough to take in part of the neighbours' states, so its weight in the filled states and at the Fermi level can be too high."], "structure": {"cell": {"a": 5.469, "c": 10.747}, "sites": [["Cu", "4c", 0, 0.5, 0], ["Cu", "4e", 0, 0, 0.2566], ["Sc", "2a", 0, 0, 0], ["S", "8i", 0.2457, 0.2457, 0.372]], "relaxed_in": "r²SCAN", "starting_structure": "a calculated one from the Alexandria database"}, "values": {"filled_shells": {"Cu 3d": {"electrons_per_atom": 9.7, "centre_eV": -2.04, "lower_mark_eV": -3.9, "upper_mark_eV": -0.8}, "Sc 3d": {"electrons_per_atom": 2.0, "centre_eV": null, "lower_mark_eV": null, "upper_mark_eV": -0.6}, "S 3p": {"electrons_per_atom": 4.9, "centre_eV": -3.6, "lower_mark_eV": -5.3, "upper_mark_eV": -0.6}}, "states_at_the_fermi_level_per_eV_per_atom": 0.64, "mean_states_per_eV_per_atom_in_ranges_from_the_fermi_level": {"−1.5 to 0 eV": 1.17, "−0.3 to 0 eV": 0.81, "0 to 0.3 eV": 0.37, "0 to 1.5 eV": 0.075}, "shares_at_the_fermi_level_percent": {"Cu 3d": 48, "S 3p": 42, "Sc 3d": 7, "the rest": 4}, "states_at_the_fermi_level_per_eV_per_atom_of_its_element": {"Cu 3d": 0.68, "Sc 3d": 0.38, "S 3p": 0.61}}, "ground_state": {"method": "r²SCAN", "program": "our DFT code", "energy_above_hull_meV_per_atom": 118, "magnetic_order": "none"}, "notes_on_the_results": {"notes": ["Part of Sc 3d lies far down, among the s bands, which pull its lower mark down to −8.8 eV, and can pull its centre too, which comes out at −3.00 eV, so neither is given as a value.", "Within 1.5 eV of the Fermi level the density of states, per eV and atom and averaged over about 0.1 eV, is highest (1.56) at −1.20 eV. It stays above half of that from −2.53 to −0.48 eV, which reaches beyond those 1.5 eV. Within 1.5 eV of the Fermi level it is lowest (0.000) at +1.35 eV."]}, "run_times": {"this_property": ["Our DFT code, r²SCAN single point with density of states (9 atoms, 7×7×7 k-mesh, 14×14×14 k-mesh for the density of states): 31 s on 16 vCPUs (Intel Xeon)."]}}